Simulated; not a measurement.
{"formula": "NaSr2LaS4", "space_group": "P2/m", "property": "relaxed structure and formation energy", "method": {"name": "r²SCAN+rVV10", "program": "dft"}, "notes": ["A learned potential took the relaxation's first steps, and DFT finished it. No distortion of lower symmetry was looked for, except any that an order of spins or orbitals brings, so the crystal may be unstable against one.", "The hull is built from a list of measured and predicted phases of these elements, in the same method. Most of those were relaxed by a learned potential and then loosely by DFT, which in a few left the potential's cell as it was.", "A label such as Sr1 counts that element's sites, in the structure's order.", "Our list of phases has no other structure of this formula, so none was compared.", "The gap in r²SCAN+rVV10 is typically 20 to 30% too narrow, by our tests."], "values": {"formation_energy_eV_per_atom": -2.285, "energy_above_hull_meV_per_atom": 25, "cohesive_energy_eV_per_atom": 4.98, "band_gap_eV": 2.08, "gap_is_direct": true, "least_direct_gap_eV": 2.08, "density_g_per_cm3": 3.7, "volume_Å3_per_atom": 26.08, "magnetic_order": "none", "dimensions_of_bonding": 3, "is_polar": false, "nearest_neighbours_Å": {"La–S": 2.87, "Na–S": 2.92, "Sr–S": 2.96}, "neighbours": {"Na": "6 S (2 at 2.92 and 4 at 2.99 Å) [NaS₆ octahedron]", "Sr1": "6 S (2 at 3.00 and 4 at 3.03 Å) [SrS₆ octahedron]", "Sr2": "6 S (2 at 2.96 and 4 at 2.97 Å) [SrS₆ octahedron]", "La": "6 S (2 at 2.87 and 4 at 2.94 Å) [LaS₆ octahedron]", "S1": "1 Na at 2.92 Å, 2 La at 2.94 Å and 3 Sr (1 at 2.96 and 2 at 3.03 Å)", "S2": "1 La at 2.87 Å, 3 Sr (2 at 2.97 and 1 at 3.00 Å) and 2 Na at 2.99 Å"}, "lowest_mixture_of_other_formulas": [{"formula": "SrS", "space_group": "Fm-3m", "share_of_atoms": 0.5, "formation_energy_eV_per_atom": -2.489, "structure_is_from": "the Materials Project"}, {"formula": "NaLaS2", "space_group": "R-3m", "share_of_atoms": 0.5, "formation_energy_eV_per_atom": -2.132, "structure_is_from": "the Materials Project"}], "energy_above_that_mixture_meV_per_atom": 25}, "structure": {"cell": {"a": 7.194, "b": 4.23, "c": 7.245, "beta": 108.83}, "sites": [["Na", "1a", 0, 0, 0], ["Sr", "1f", 0, 0.5, 0.5], ["Sr", "1g", 0.5, 0, 0.5], ["La", "1e", 0.5, 0.5, 0], ["S", "2m", 0.2559, 0, 0.7595], ["S", "2n", 0.2577, 0.5, 0.2464]], "relaxed_in": "r²SCAN+rVV10", "before_relaxation": {"source": "a calculated one from the Alexandria database", "space_group": "P2/m", "cell": {"a": 7.255, "b": 4.258, "c": 7.288, "beta": 108.73}, "sites": [["Na", "1a", 0, 0, 0], ["Sr", "1f", 0, 0.5, 0.5], ["Sr", "1g", 0.5, 0, 0.5], ["La", "1e", 0.5, 0.5, 0], ["S", "2m", 0.2578, 0, 0.7605], ["S", "2n", 0.26, 0.5, 0.2468]]}}, "notes_on_the_results": {"notes": ["Through its 6 S, Na shares edges with 2 Na, 6 Sr and 4 La, and corners with 6 Sr. Through its 6 S, Sr1 shares edges with 4 Na, 6 Sr and 2 La, and corners with 6 La. Through its 6 S, Sr2 shares edges with 2 Na, 6 Sr and 4 La, and corners with 6 Na. Through its 6 S, La shares edges with 4 Na, 6 Sr and 2 La, and corners with 6 Sr.", "The formation energy is relative to bcc Na, fcc Sr (ferromagnetic in r²SCAN+rVV10, unlike the real metal; the moments lower that metal by about 8 meV per Sr atom), double hcp La and orthorhombic S₈.", "No moments survive from a start with parallel spins.", "The band gap is direct, at Γ."], "on_the_method": {"known_error": "On compounds with a large volume per atom in our tests, it missed measured formation enthalpies by 0.06 eV per atom and volumes by 1.7% on average. Its competing phases and elements may have used any of our builds. Put on one zero, their energies agreed within 0.13 meV per atom in nine of ten, but about one magnetic run in fifty ended in another state."}}, "run_times": {"relaxation_and_ground_state": ["The learned potential PET-MAD, first guess at the structure, which DFT may not use (8 atoms): 14 s on 4 vCPUs (Intel Xeon).", "r²SCAN+rVV10 single point, 2 runs (8 atoms): 8 s (48 k-points, spin-polarised) and 15 s (200 k-points) on 4 vCPUs (Intel Xeon).", "r²SCAN+rVV10 relaxation (8 atoms, 48 k-points, 5 steps): 12 s on 4 vCPUs (Intel Xeon).", "r²SCAN+rVV10 single point with band energies (8 atoms, 48 k-points, bands at 114 k-points): 4 s on 16 vCPUs (Intel Xeon).", "r²SCAN+rVV10 single point with band energies (8 atoms, 48 k-points, bands at 5 k-points): 9 s on 4 vCPUs (Intel Xeon).", "Together these used 4.9 vCPU-minutes."]}}